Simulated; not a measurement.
{"formula": "Sc3Se", "space_group": "Cmcm", "property": "magnetic ordering temperature, exchange couplings and magnons", "method": {"name": "r²SCAN linear response, with a classical Monte Carlo", "program": "The DFT code and UppASD 6.0.2"}, "notes": ["The spins are turned slightly, with all the electrons free to relax, and the energy is mapped on E = −Σ J e·e over pairs of unit vectors, so a positive J favours parallel spins.", "The Curie–Weiss temperature is much rougher than an ordering temperature, and can have the wrong sign where couplings compete.", "A coupling's neighbours are the number of such pairs that an atom of its first site has, on average.", "An element's sites are numbered as they come in the structure.", "The remaining notes are on the crystal's structure and ground state.", "r²SCAN can give a metal moments that are too large, or that the real one lacks, and can choose the wrong order."], "caution": "Some of these results are doubtful; see the notes after them.", "structure": {"cell": {"a": 3.63, "b": 10.995, "c": 8.538}, "sites": [["Sc", "4c", 0, 0.0649, 0.25], ["Sc", "8f", 0, 0.362, 0.0441], ["Se", "4c", 0, 0.7623, 0.25]], "relaxed_in": "r²SCAN", "starting_structure": "a calculated one from the Alexandria database"}, "values": {"neel_temperature_K": 45, "mean_field_temperature_K": 78, "curie_weiss_temperature_K": 63, "model_keeps_the_order": true, "magnon_bandwidth_meV": 85, "mean_spins_with_what_they_induce_μB": {"Sc1": 0.85}, "chief_couplings": [{"pair": "Sc1–Sc1", "distance_Å": 3.63, "neighbours": 2, "spins": "parallel", "J_meV": 7.43}, {"pair": "Sc1–Sc1", "distance_Å": 4.5, "neighbours": 2, "spins": "opposed", "J_meV": -2.51}, {"pair": "Sc1–Sc1", "distance_Å": 5.79, "neighbours": 4, "spins": "parallel", "J_meV": 0.95}, {"pair": "Sc1–Sc1", "distance_Å": 5.79, "neighbours": 4, "spins": "opposed", "J_meV": 0.32}, {"pair": "Sc1–Sc1", "distance_Å": 7.26, "neighbours": 2, "spins": "parallel", "J_meV": -0.46}, {"pair": "Sc1–Sc1", "distance_Å": 8.03, "neighbours": 4, "spins": "opposed", "J_meV": 0.24}, {"pair": "Sc1–Sc1", "distance_Å": 8.34, "neighbours": 4, "spins": "opposed", "J_meV": 0.28}]}, "ground_state": {"method": "r²SCAN", "program": "dft", "energy_above_hull_meV_per_atom": 25, "magnetic_order": "antiferromagnetic", "kind_of_order_is_decided_in_this_method": false}, "notes_on_the_results": {"notes": ["No d or f shell in it has a moment of over 0.25 μB, so the model takes the atoms with the largest moments for its spins. Such moments needn't act as rigid spins, so its temperatures may be far off.", "In this calculation it is a metal.", "All of one atom's couplings add up to: Sc1 +20.3 meV. In such a sum each counts as positive where it favours this order. The model fades them out between 12 and 24 Å, and each sum is of the faded ones, though the chief couplings are given whole. In the model, parallel spins lie 2.0 meV per spin above this order, with the structure held.", "In the model this order is stable against every small turn, so no spiral, canting or other order lies lower.", "Moments this small change their size as they turn, which the model leaves out, so the temperatures may be wrong by a factor of two or more.", "The magnons are from linear spin-wave theory without anisotropy, and long waves travel at 7.4 km/s in the fastest direction. The long waves' speed in the slowest direction couldn't be settled. But the long waves depend too much on distant couplings for that to be given as a value. The higher magnons would be broadened by the electrons' spin flips. The model holds these small moments at a fixed size, so its magnons may be far off.", "The response is on a k-mesh of 648 points, with a smearing of 0.1 eV.", "A metal's distant couplings converge slowly. In our test on 142 metals of up to 16 atoms, by the force theorem, a k-mesh 1.5 times as fine, with the couplings faded out by 36 Å, changed the mean-field temperature by a median 1%. It changed those stiffnesses and magnon speeds that we would give as values by a median 3%, and one in ten by over 14%, and it reversed the order's stability against small turns in 9 of the metals.", "The remaining notes are on the crystal's structure and ground state.", "The magnetic order is undecided, since the lowest states are too close to rank with confidence."]}, "run_times": {"this_property": ["r²SCAN single point (8 atoms, 96 k-points, spin-polarised, light settings): 16 s on 4 vCPUs (AMD EPYC).", "r²SCAN single point with exchange couplings (8 atoms, 648 k-points, spin-polarised): 13 min on 16 vCPUs (Intel Xeon).", "UppASD, classical Heisenberg Monte Carlo temperature scan with the model's ground state and spin waves (2 spins and 668 couplings per cell, supercells of some thousands of spins): 4.3 min on 2 vCPUs (AMD EPYC).", "Together these used 3.6 vCPU-hours."]}}